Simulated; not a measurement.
{"property": "hyperfine couplings of a paramagnetic defect, as ESR and ENDOR would see them", "host": "α-Al₂O₃", "formula": "Al2O3", "defect": "C on a site of O next to F on a site of O", "symbol": "C_O–F_O", "charge": 0, "spin_S": "1/2", "method": "Every coupling is calculated by DFT, and not measured, in the plane-wave PAW program VASP 6.6.1 (a patched build), with the tensors as in Szász, Hornos, Marsman and Gali (Phys. Rev. B 88, 075202). Each is under its method's name: the screened hybrid HSE06; DD-PBE0, an unscreened hybrid with a share of 1/ε∞ = 0.322 of exact exchange (with ε∞ from r²SCAN in our DFT code); the meta-GGA r²SCAN; or the GGA PBEsol. With less exact exchange a trapped carrier tends to spread further. The cell has 190 sites, on r²SCAN's lattice from our DFT code, with the Γ point alone, a cutoff of 400 eV and the PAW files Al_GW, C, F and O. The starting structure and the spin came from an earlier search over sites, shapes and spins, in r²SCAN and HSE06 in our DFT code. HSE06 relaxed it at that spin, aiming at forces under 0.05 eV/Å. Each method was then made self-consistent at that one structure and spin, from HSE06's orbitals. The contact term includes VASP's perturbative term for the core's polarisation at C, F and O, which VASP finds with a GGA's potential in every method. It leaves out the frozen core's polarisation at Al. The calculation is scalar-relativistic, with no spin–orbit coupling, and so has no g shift and no orbital term. It has no vibrations either. Nuclear spins, moments and abundances are from EasySpin's table, after Stone (IAEA INDC(NDS)-0658 and 0650).", "lab_check": "For nuclei other than transition-metal guests' own, the method passed its check against 73 measured couplings of 45 centres: HSE06's median error in a coupling's size was 7%, with 65 within 30%. DD-PBE0's was 7%, r²SCAN's 10% and PBEsol's 19%. HSE06's median error in 16 measured quadrupole couplings' sizes was 8%, and 58 of 71 centres had the point group of their source's model. Signs weren't checked, and many of the measured values were read from abstracts or from others' tables. Another 8 measured centres have no finished calculation.", "known_error": "In tests in HSE06 on a few centres, the largest coupling of the atom with the most spin changed by up to 7% in a cell twice as large (5 centres, in SiC, AlN, Si₃N₄ and HfO₂), by up to 3% with a higher cutoff and finer grids (9 centres), and by under 1% when relaxed further (10). In the first two of those tests, weaker couplings changed by up to 11% and 6%. All of those were at the Γ point. For five more centres in smaller cells of InGaZnO₄, In₂O₃ and ZnO, three of them at a mean-value point, the higher cutoff and finer grids changed none by over 4%. In narrower gaps the spin reaches further, and the errors are larger: for Se⁺ in Si, in PBEsol, 512 sites on a mesh changed the nearest Si's coupling by about 20%, and a weaker one by over a factor of two. Each PAW file was tested on a few small radicals or free ions, against all-electron X2C in PySCF in the same functional, with the coupling's operator by our own code. Each isotope below has VASP's error in a for the worst test with s-like spin, and for the worst with pure p or d spin, whose a comes from polarisation alone, where there was such a test. Those errors are percentages of the all-electron HSE06 value, and a positive one lies on the side away from zero. With p or d spin, much of r²SCAN's and PBEsol's difference from HSE06 in a is this error in the core's treatment, so b and the atoms' spins compare the functionals more fairly. The field gradients weren't tested in that way. Quadrupole couplings of B, Zn, Ga, Ge and In may be somewhat off. Searching 61 defects again, with three times the random moves, found a lower state at 7 of their 183 stable charges (4%).", "definitions": "Couplings are for H = S·A·I, with the state's whole spin S, and include the sign of the isotope's magnetic moment. The isotropic part a is the contact term. The axial part b is half of the dipolar principal value of largest size, so an axial tensor has a + 2b along its axis and a − b across it. At g = 2, 28.0 MHz splits a line by 1 mT. Vzz is the electric field gradient's principal value of largest size, and η is |Vxx − Vyy|/|Vzz|. In the methods other than HSE06, b and Vzz are from the principal values whose axes lie nearest to HSE06's. An atom's spin is the net spin, in electrons, of all the space that is nearer to it than to any other atom, so a vacancy's is shared among its neighbours. The parts by angular momentum are those within its PAW sphere, which misses much of a diffuse orbital and can take in some of a neighbour's. Places are in Å from the defect's middle. They and the axes are in the Cartesian frame of the primitive cell below. A small v is a vacancy.", "notes": ["The quadrupole coupling of Al may be somewhat too small, through its PAW file."], "structure_in_HSE06": {"in_words": "One C lies on a 4-fold site of O, with 4 Al at 1.90 to 1.97 Å. One F lies on a 4-fold site of O, with 4 Al at 1.84 to 2.36 Å. Those two atoms are 2.71 Å apart.", "atoms_as_element_x_y_z_spin": ["C -1.19 -0.65 0.02 0.73", "F 1.19 0.65 -0.02 0.00", "Al 1.95 2.06 -0.93 0.00", "Al 1.89 -0.85 0.90 0.00", "Al -0.53 -2.19 -0.88 0.02", "Al -2.92 -0.82 0.85 0.02", "Al -0.70 0.63 1.39 0.02", "Al -0.55 0.55 -1.40 0.04", "O -1.23 1.93 -0.01 0.01", "O 2.61 0.72 -2.19 0.00", "O 2.59 0.47 2.15 0.00"]}, "spin_on_all_atoms_by_element": {"HSE06": {"Al": 0.11, "C": 0.73, "F": 0.0, "O": 0.16}, "DD-PBE0": {"Al": 0.11, "C": 0.74, "F": 0.0, "O": 0.15}, "r²SCAN": {"Al": 0.1, "C": 0.74, "F": 0.0, "O": 0.17}, "PBEsol": {"Al": 0.11, "C": 0.7, "F": 0.0, "O": 0.19}}, "isotopes": {"¹³C": {"I": "1/2", "γ/2π_MHz/T": 10.708, "natural_abundance_percent": 1.07, "tests_on_radicals": {"with s-like spin": {"all_electron_a_in_HSE06_MHz": 288, "VASP's_error_percent": {"HSE06": 1, "r²SCAN": 9, "PBEsol": 5}}, "with pure p spin": {"all_electron_a_in_HSE06_MHz": 83.2, "VASP's_error_percent": {"HSE06": 5, "r²SCAN": 40, "PBEsol": 19}}, "VASP's_error_in_b_in_HSE06_percent": 3}}, "¹⁹F": {"I": "1/2", "γ/2π_MHz/T": 40.078, "natural_abundance_percent": 100.0, "tests_on_radicals": {"with s-like spin": {"all_electron_a_in_HSE06_MHz": 999, "VASP's_error_percent": {"HSE06": -1, "r²SCAN": 7, "PBEsol": 0}}, "with pure p spin": {"all_electron_a_in_HSE06_MHz": 153, "VASP's_error_percent": {"HSE06": 32, "r²SCAN": 205, "PBEsol": 59}}, "VASP's_error_in_b_in_HSE06_percent": 1}}, "²⁷Al": {"I": "5/2", "γ/2π_MHz/T": 11.103, "Q_barn": 0.1466, "natural_abundance_percent": 100.0, "tests_on_radicals": {"with s-like spin": {"all_electron_a_in_HSE06_MHz": 640, "VASP's_error_percent": {"HSE06": -1, "r²SCAN": -5, "PBEsol": 0}}, "with pure p spin": {"all_electron_a_in_HSE06_MHz": -118, "VASP's_error_percent": {"HSE06": 4, "r²SCAN": 11, "PBEsol": -4}}, "VASP's_error_in_b_in_HSE06_percent": 0}}, "¹⁷O": {"I": "5/2", "γ/2π_MHz/T": -5.774, "Q_barn": -0.0256, "natural_abundance_percent": 0.038, "tests_on_radicals": {"with s-like spin": {"all_electron_a_in_HSE06_MHz": -275, "VASP's_error_percent": {"HSE06": 3, "r²SCAN": 15, "PBEsol": 6}}, "with pure p spin": {"all_electron_a_in_HSE06_MHz": -58.8, "VASP's_error_percent": {"HSE06": 5, "r²SCAN": 69, "PBEsol": 19}}, "VASP's_error_in_b_in_HSE06_percent": 2}}}, "about_the_shells": "No symmetry was imposed on the runs. The approximate point group has those of the crystal's operations that keep the nearby atoms within 0.07 Å (0.2 Å in a flexible network, if its bonds match), and the main spins and their couplings within 15%, in HSE06 or on a mesh if one was run. Spins and tensors are averaged over it, since the supercell and its k-point often have less symmetry than the defect. Where they split like nuclei by more than that, the group found is too low. A shell is the nuclei of one element that lie about as far from the defect's middle and whose principal values match within about 5% of the largest, by symmetry or by chance. Its values are their mean, and its place, neighbours and axis are those of one of them. Only the defect's own atoms, those with the most spin and the most strongly coupled are given, and none that lies nearly as close to the defect's image in the next cell. The values are for one frozen structure, whose spin can be gathered on fewer atoms than ESR finds. A real centre that hops or tunnels between like distortions shows their average, and one on another of the host's sites may differ.", "approximate_point_group": "C1", "shells": [{"nucleus": "¹³C", "count": 1, "role": "the defect's own and the one with the most spin in HSE06", "place_Å": "-1.19 -0.65 0.02", "neighbours": "4 Al at 1.90 to 1.97 Å", "spin_on_each_atom": {"HSE06": 0.731, "DD-PBE0": 0.737, "r²SCAN": 0.736, "PBEsol": 0.698}, "spin_in_its_sphere_in_HSE06": {"s": 0.017, "p": 0.363}, "isotropic_a_MHz": {"HSE06": 32.9, "DD-PBE0": 33.8, "r²SCAN": 84.4, "PBEsol": 33.8}, "core's_part_of_a_in_HSE06_MHz": -72.1, "axial_b_MHz": {"HSE06": 64.9, "DD-PBE0": 65.1, "r²SCAN": 66.3, "PBEsol": 61.7}, "principal_values_in_HSE06_MHz": [163, -32.3, -31.6], "axis_of_b_in_HSE06": "0.61 -0.45 0.65"}, {"nucleus": "¹⁹F", "count": 1, "role": "the defect's own", "place_Å": "1.19 0.65 -0.02", "from_the_nearest_atom_with_the_most_spin_Å": 2.71, "neighbours": "2 Al at 1.84 to 1.90 Å", "spin_on_each_atom": {"HSE06": 0.002, "DD-PBE0": 0.001, "r²SCAN": 0.001, "PBEsol": 0.002}, "isotropic_a_MHz": {"HSE06": -6.8, "DD-PBE0": -7.56, "r²SCAN": -10.3, "PBEsol": -8.3}, "core's_part_of_a_in_HSE06_MHz": -0.67, "axial_b_MHz": {"HSE06": 4.69, "DD-PBE0": 4.65, "r²SCAN": 4.68, "PBEsol": 4.65}, "principal_values_in_HSE06_MHz": [-12.1, -10.9, 2.57], "axis_of_b_in_HSE06": "0.73 0.60 -0.34"}, {"nucleus": "²⁷Al", "count": 1, "place_Å": "-0.55 0.55 -1.40", "from_the_nearest_atom_with_the_most_spin_Å": 1.97, "neighbours": "4 O at 1.82 to 2.08 Å and 1 C at 1.97 Å", "spin_on_each_atom": {"HSE06": 0.041, "DD-PBE0": 0.041, "r²SCAN": 0.039, "PBEsol": 0.04}, "spin_in_its_sphere_in_HSE06": {"s": 0.008, "p": 0.015, "d": 0.009}, "isotropic_a_MHz": {"HSE06": 70.5, "DD-PBE0": 71.2, "r²SCAN": 66.4, "PBEsol": 69.6}, "axial_b_MHz": {"HSE06": 8.91, "DD-PBE0": 9.0, "r²SCAN": 8.73, "PBEsol": 8.5}, "principal_values_in_HSE06_MHz": [88.4, 62.3, 61.0], "axis_of_b_in_HSE06": "-0.55 -0.56 0.62", "quadrupole_coupling_eQVzz/h_MHz": {"HSE06": -11.7, "DD-PBE0": -11.8, "r²SCAN": -11.4, "PBEsol": -11.2}, "η_in_HSE06": 0.54}, {"nucleus": "¹⁷O", "count": 1, "place_Å": "0.41 -0.75 2.15", "from_the_nearest_atom_with_the_most_spin_Å": 2.66, "neighbours": "4 Al at 1.88 to 1.98 Å", "spin_on_each_atom": {"HSE06": 0.044, "DD-PBE0": 0.043, "r²SCAN": 0.045, "PBEsol": 0.049}, "spin_in_its_sphere_in_HSE06": {"s": 0.004, "p": 0.03}, "isotropic_a_MHz": {"HSE06": -34.8, "DD-PBE0": -35.5, "r²SCAN": -36.9, "PBEsol": -32.2}, "core's_part_of_a_in_HSE06_MHz": 4.63, "axial_b_MHz": {"HSE06": -6.43, "DD-PBE0": -6.32, "r²SCAN": -6.82, "PBEsol": -7.11}, "principal_values_in_HSE06_MHz": [-47.7, -28.4, -28.4], "axis_of_b_in_HSE06": "0.59 0.00 0.81", "quadrupole_coupling_eQVzz/h_MHz": {"HSE06": 2.54, "DD-PBE0": 2.55, "r²SCAN": 2.44, "PBEsol": 2.37}, "η_in_HSE06": 0.37}, {"nucleus": "²⁷Al", "count": 1, "place_Å": "-0.70 0.63 1.39", "from_the_nearest_atom_with_the_most_spin_Å": 1.93, "neighbours": "4 O at 1.79 to 1.98 Å and 1 C at 1.93 Å", "spin_on_each_atom": {"HSE06": 0.021, "DD-PBE0": 0.021, "r²SCAN": 0.017, "PBEsol": 0.02}, "spin_in_its_sphere_in_HSE06": {"s": 0.004, "p": 0.006, "d": 0.004}, "isotropic_a_MHz": {"HSE06": 35.8, "DD-PBE0": 36.2, "r²SCAN": 29.1, "PBEsol": 33.5}, "axial_b_MHz": {"HSE06": 4.86, "DD-PBE0": 4.96, "r²SCAN": 4.5, "PBEsol": 4.42}, "principal_values_in_HSE06_MHz": [45.5, 31.2, 30.7], "axis_of_b_in_HSE06": "-0.01 0.82 0.57", "quadrupole_coupling_eQVzz/h_MHz": {"HSE06": -14.1, "DD-PBE0": -14.3, "r²SCAN": -13.9, "PBEsol": -13.7}, "η_in_HSE06": 0.2}, {"nucleus": "¹⁷O", "count": 1, "place_Å": "-2.19 0.70 -2.19", "from_the_nearest_atom_with_the_most_spin_Å": 2.78, "neighbours": "4 Al at 1.82 to 1.98 Å", "spin_on_each_atom": {"HSE06": 0.036, "DD-PBE0": 0.035, "r²SCAN": 0.037, "PBEsol": 0.04}, "spin_in_its_sphere_in_HSE06": {"s": 0.003, "p": 0.023}, "isotropic_a_MHz": {"HSE06": -24.5, "DD-PBE0": -25.0, "r²SCAN": -26.4, "PBEsol": -22.6}, "core's_part_of_a_in_HSE06_MHz": 3.71, "axial_b_MHz": {"HSE06": -5.18, "DD-PBE0": -5.11, "r²SCAN": -5.58, "PBEsol": -5.67}, "principal_values_in_HSE06_MHz": [-34.8, -19.3, -19.3], "axis_of_b_in_HSE06": "0.30 -0.54 0.79", "quadrupole_coupling_eQVzz/h_MHz": {"HSE06": 2.22, "DD-PBE0": 2.22, "r²SCAN": 2.11, "PBEsol": 2.07}, "η_in_HSE06": 0.44}, {"nucleus": "¹⁷O", "count": 1, "place_Å": "1.16 -2.27 -0.02", "from_the_nearest_atom_with_the_most_spin_Å": 2.86, "neighbours": "4 Al at 1.84 to 1.97 Å", "spin_on_each_atom": {"HSE06": 0.021, "DD-PBE0": 0.02, "r²SCAN": 0.021, "PBEsol": 0.024}, "spin_in_its_sphere_in_HSE06": {"s": 0.002, "p": 0.014}, "isotropic_a_MHz": {"HSE06": -13.2, "DD-PBE0": -13.4, "r²SCAN": -14.2, "PBEsol": -11.9}, "core's_part_of_a_in_HSE06_MHz": 2.31, "axial_b_MHz": {"HSE06": -3.32, "DD-PBE0": -3.25, "r²SCAN": -3.61, "PBEsol": -3.67}, "principal_values_in_HSE06_MHz": [-19.8, -9.88, -9.83], "axis_of_b_in_HSE06": "0.86 -0.50 -0.08", "quadrupole_coupling_eQVzz/h_MHz": {"HSE06": 2.41, "DD-PBE0": 2.41, "r²SCAN": 2.3, "PBEsol": 2.26}, "η_in_HSE06": 0.7}, {"nucleus": "²⁷Al", "count": 1, "place_Å": "-0.53 -2.19 -0.88", "from_the_nearest_atom_with_the_most_spin_Å": 1.9, "neighbours": "5 O at 1.88 to 2.06 Å and 1 C at 1.90 Å", "spin_on_each_atom": {"HSE06": 0.022, "DD-PBE0": 0.022, "r²SCAN": 0.019, "PBEsol": 0.023}, "spin_in_its_sphere_in_HSE06": {"s": 0.001, "p": 0.004, "d": 0.006}, "isotropic_a_MHz": {"HSE06": 6.73, "DD-PBE0": 6.31, "r²SCAN": 1.68, "PBEsol": 8.45}, "axial_b_MHz": {"HSE06": 4.69, "DD-PBE0": 4.75, "r²SCAN": 4.48, "PBEsol": 4.4}, "principal_values_in_HSE06_MHz": [16.1, 2.5, 1.58], "axis_of_b_in_HSE06": "-0.06 0.57 0.82", "quadrupole_coupling_eQVzz/h_MHz": {"HSE06": -14.3, "DD-PBE0": -14.4, "r²SCAN": -14.0, "PBEsol": -13.7}, "η_in_HSE06": 0.17}], "agreement_between_methods": {"about": "Each is against HSE06. The overlap is 1 − Σ|s − s′|/Σ(|s| + |s′|) over all atoms, and is 1 where their spins are the same. The counts and the mean are over the shells above that have a principal value of 5 MHz or more in HSE06, and the mean is of the changes' sizes, in the principal value whose axis lies nearest to that of HSE06's largest.", "DD-PBE0": {"overlap_of_the_atoms'_spins": 0.99, "shells_with_the_same_sign_of_a": "8 of 8", "same_strongest_shell": true, "mean_change_in_the_largest_principal_value_percent": 2}, "r²SCAN": {"overlap_of_the_atoms'_spins": 0.99, "shells_with_the_same_sign_of_a": "8 of 8", "same_strongest_shell": true, "mean_change_in_the_largest_principal_value_percent": 18}, "PBEsol": {"overlap_of_the_atoms'_spins": 0.97, "shells_with_the_same_sign_of_a": "8 of 8", "same_strongest_shell": true, "mean_change_in_the_largest_principal_value_percent": 5}}, "host_crystal": {"space_group": "R-3c", "primitive_cell_Å": ["-4.7596 0.0000 0.0000", "2.3798 -4.1219 0.0000", "-2.3798 1.3740 4.3321"], "supercell_matrix": [[-2, -3, -1], [0, 2, -1], [3, 0, -1]], "nearest_image_Å": 12.7}, "run_times": ["a rough start in PBEsol or PBEsol+U, an HSE06 relaxation, and the couplings in HSE06 and then in the three other methods, in VASP (190 atoms): 2,768 s on 16 vCPUs (AMD EPYC)."]}